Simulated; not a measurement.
{"material": "amorphous As₁₉Ge₆Te₆₈Se₇", "family": "selector and phase-change alloys", "design": {"base": "Te", "second": "Ge", "second_percent": 6, "third": "Se", "third_percent": 7, "fourth": "As", "fourth_percent": 19}, "nominal_atomic_percent": {"As": 19.0, "Ge": 6.0, "Se": 7.0, "Te": 68.0}, "method": "One cell of this glass, which learned potentials quenched from the melt and DFT then relaxed. One cell's values scatter about the glass's. The melts were cooled under a load, which was chosen to bring six trial glasses near their measured densities. So fast a quench leaves more disorder than a real glass has, and the composition may really crystallise or unmix. VASP then calculated the cells in r²SCAN+rVV10 at one k-point, without spin. A cell counts as relaxed if no force is over 0.15 eV/Å. A learned potential proposes how the ions follow a strain or a field, and directions in which it slides are pinned. That can leave one cell's modulus a fifth too high. The moduli are Voigt's averages, an upper bound. Neighbours are counted within 0.4 Å of the sum of their covalent radii but not across four-membered rings, and their means are over the atoms. The mean bond length averages each kind of bond's median. The formation energy is from the elements' crystals and molecules, whose runs had their own cutoff and k-meshes, with no correction. The electrons' responses are plain r²SCAN's. The spectrum is of independent electrons on a finer mesh, with the empty bands raised by HSE06's shift. Tauc's line is fitted where α is 100,000 to 400,000 per cm. The index is at 1550 nm, from that spectrum alone. The index leaves out the defects' absorption, below the Tauc gap or under 0.25 eV in r²SCAN. A nearly gapless cell's index can be a fifth from the others'.", "check_against_measurements": {"summary": "Against measurements on chalcogenide films and glasses, this method's mean error, and its root-mean-square error in a change, were: density 3% low and 4% (32 cases, and 1 with no value); Young's modulus 14% low and 20% (32 cases); index 7% high and 11% (18 cases); dielectric constant κ 4% high and 24% (8 cases, and 2 with no value); Tauc gap 22% low and 29% (27 cases). Over amorphous materials of all sorts, they were 1% high and 2% for 50 bond lengths, and 1% high and 13% for 53 coordination numbers. Between like materials the Tauc gap did no better than predicting no change. There were too few cases to judge dielectric constant κ. No formation energy or thermal conductivity was compared.", "properties": {"density": {"bar": "met", "least_change_taken_as_resolved": "10%"}, "Young's modulus": {"bar": "missed, with an error in a change of 20%, against a bar of 13% and 44% for predicting no change", "least_change_taken_as_resolved": "22%"}, "refractive index": {"bar": "missed, with an error in a change of 11%, against a bar of 3.5% and 22% for predicting no change", "least_change_taken_as_resolved": "13%"}, "mean bond length": {"bar": "missed, with an error in a change of 2.7% among films, against a bar of 2% and 22% for predicting no change", "least_change_taken_as_resolved": "4%"}, "mean coordination number": {"bar": "missed, with an error in a change of 13% (15% among films), against a bar of 10% and 69% for predicting no change", "least_change_taken_as_resolved": "17%"}}, "failed": {"Tauc gap, between like materials": "an error in a change of 29%, against a bar of 9% and 24% for predicting no change"}}, "atoms_in_the_cell": {"As": 18, "Ge": 6, "Se": 7, "Te": 66}, "density_g_per_cm3": 5.429, "youngs_modulus_gpa": 20.358, "mean_coordination": 2.412, "mean_bond_length_angstrom": 2.69, "formation_energy_ev_per_atom": 0.089, "bulk_modulus_gpa": 16.879, "shear_modulus_gpa": 7.836, "failures": [], "structure_from_the_learned_potential": {"cubic_cell_side_angstrom": 14.788, "positions_angstrom": {"As": [[8.581, 4.576, 4.489], [10.357, 3.51, 5.863], [8.917, 8.513, 14.631], [10.227, 12.229, 7.711], [6.112, 6.611, 6.199], [7.738, 11.964, 1.605], [3.636, 11.173, 3.017], [8.565, 0.196, 6.275], [5.795, 0.726, 3.397], [1.602, 9.72, 3.214], [2.821, 9.984, 10.921], [6.492, 14.555, 14.546], [2.817, 7.513, 3.594], [11.354, 10.145, 2.018], [0.288, 12.417, 10.087], [9.573, 5.625, 10.92], [6.607, 2.2, 14.347], [3.207, 8.061, 5.96]], "Ge": [[13.032, 14.16, 4.873], [13.565, 0.287, 14.363], [7.168, 11.742, 10.041], [1.256, 4.088, 5.707], [12.619, 10.973, 5.282], [14.478, 11.704, 13.598]], "Se": [[3.792, 10.894, 8.963], [14.226, 13.093, 0.715], [13.911, 3.638, 6.638], [14.527, 12.255, 4.655], [8.45, 6.686, 5.643], [0.51, 10.035, 10.099], [11.257, 8.262, 0.513]], "Te": [[5.594, 8.381, 1.566], [7.214, 0.85, 10.065], [6.025, 11.447, 12.394], [3.198, 5.823, 11.761], [9.702, 12.423, 10.249], [14.302, 5.667, 1.412], [12.237, 11.69, 12.247], [9.391, 1.556, 8.411], [14.348, 5.121, 9.541], [10.138, 4.423, 0.471], [5.108, 14.093, 12.373], [2.327, 1.871, 4.801], [6.241, 5.642, 2.055], [4.059, 2.693, 14.098], [12.215, 14.731, 12.181], [10.876, 12.713, 4.342], [2.2, 13.084, 8.389], [0.588, 6.246, 4.292], [1.674, 12.775, 12.318], [12.708, 5.723, 13.501], [3.121, 0.021, 1.155], [10.149, 5.944, 2.799], [3.037, 4.762, 7.536], [12.413, 10.706, 7.875], [12.422, 3.047, 12.523], [3.647, 2.107, 8.145], [8.902, 14.377, 13.48], [12.114, 1.453, 1.411], [9.909, 13.412, 1.076], [0.562, 0.75, 7.769], [4.897, 5.023, 4.433], [1.957, 5.911, 0.322], [10.766, 4.959, 8.641], [14.488, 9.282, 14.52], [8.402, 10.569, 6.687], [3.688, 11.647, 0.437], [11.9, 8.932, 11.63], [3.058, 1.997, 10.796], [14.112, 7.352, 8.007], [10.101, 1.323, 4.423], [7.291, 9.411, 8.9], [5.895, 8.147, 13.587], [2.559, 13.527, 3.626], [12.695, 0.011, 7.391], [2.416, 8.842, 0.099], [6.93, 13.139, 3.85], [14.117, 1.209, 3.312], [12.348, 4.735, 4.672], [8.906, 10.088, 3.071], [3.477, 7.664, 9.741], [0.305, 1.399, 10.723], [3.026, 2.731, 2.129], [7.526, 2.245, 2.026], [9.57, 3.195, 11.924], [0.089, 6.581, 11.845], [5.679, 4.336, 11.463], [9.226, 9.156, 12.068], [1.722, 10.206, 5.854], [0.46, 2.17, 13.599], [7.283, 5.502, 9.587], [6.455, 1.706, 5.765], [11.296, 7.564, 7.938], [12.373, 8.739, 4.026], [8.047, 6.066, 14.066], [5.545, 8.955, 5.135], [6.088, 13.65, 8.567]]}}, "structure_relaxed_by_dft": {"cubic_cell_side_angstrom": 14.874, "positions_angstrom": {"As": [[8.681, 4.648, 4.589], [10.447, 3.581, 6.029], [9.443, 8.711, 14.18], [10.401, 12.242, 7.656], [6.086, 6.575, 6.434], [7.877, 11.89, 1.472], [3.618, 11.107, 2.785], [8.238, 0.268, 6.302], [5.845, 0.324, 2.966], [1.447, 9.884, 3.247], [3.135, 10.247, 10.868], [6.558, 14.72, 14.594], [2.7, 7.648, 3.467], [11.608, 10.186, 1.749], [0.231, 12.299, 10.159], [9.606, 5.678, 11.395], [6.817, 2.287, 14.418], [3.053, 8.062, 5.895]], "Ge": [[12.927, 14.308, 4.967], [13.557, 0.319, 14.494], [7.243, 11.864, 10.062], [1.211, 4.141, 5.756], [12.79, 11.09, 5.163], [14.578, 11.767, 13.834]], "Se": [[3.805, 10.918, 8.681], [14.212, 13.219, 0.821], [13.985, 3.736, 6.802], [14.625, 12.552, 4.741], [8.419, 6.695, 5.845], [0.745, 9.947, 10.176], [11.506, 8.12, 0.327]], "Te": [[5.733, 8.559, 2.165], [7.097, 0.81, 10.238], [6.1, 11.614, 12.418], [3.502, 6.16, 12.111], [9.791, 12.585, 10.184], [14.608, 5.577, 1.511], [12.3, 11.664, 12.496], [8.521, 2.133, 8.132], [14.613, 5.18, 9.582], [10.032, 4.536, 0.44], [5.14, 14.259, 12.426], [1.959, 1.87, 4.79], [6.351, 5.809, 2.39], [4.389, 3.248, 14.4], [12.202, 14.676, 12.326], [10.917, 12.709, 4.269], [1.996, 13.132, 8.381], [0.52, 6.35, 4.358], [1.584, 12.857, 12.385], [12.761, 5.531, 13.633], [2.189, 0.16, 1.217], [10.253, 5.983, 2.899], [3.099, 4.777, 7.523], [12.548, 10.653, 7.762], [12.29, 2.993, 12.298], [3.553, 2.13, 8.278], [8.969, 14.456, 13.507], [11.974, 1.554, 1.292], [10.003, 13.419, 0.984], [0.345, 0.662, 7.906], [4.794, 5.124, 4.587], [2.174, 5.776, 0.425], [10.953, 4.92, 9.203], [14.859, 9.465, 0.091], [8.467, 10.671, 6.717], [3.497, 11.631, 0.206], [12.733, 9.115, 11.292], [2.856, 2.117, 10.923], [14.055, 7.456, 8.206], [10.029, 1.352, 4.638], [7.346, 9.518, 8.946], [5.719, 8.452, 14.17], [3.062, 13.605, 3.553], [12.529, 0.103, 7.521], [2.703, 8.997, 14.306], [7.122, 12.966, 3.75], [13.861, 1.337, 3.366], [12.396, 4.834, 4.84], [9.163, 9.927, 2.732], [4.074, 7.92, 10.032], [0.161, 1.333, 10.867], [3.352, 2.551, 2.126], [7.678, 2.172, 2.008], [9.528, 3.077, 12.393], [0.217, 6.32, 12.105], [5.607, 4.326, 11.316], [10.033, 8.688, 11.514], [1.744, 10.34, 5.851], [0.586, 1.955, 13.81], [7.495, 5.493, 9.772], [5.943, 1.281, 5.404], [11.222, 7.373, 8.014], [12.67, 8.875, 3.793], [8.064, 6.391, 14.323], [5.507, 8.95, 5.473], [5.908, 13.701, 8.73]]}}, "run_times": ["melt and quench on a learned NEP in LAMMPS, and an anneal on PET-MAD-S 1.6, 6 runs (97 to 103 atoms): 969 to 1,977 s each on 4 vCPUs (AMD EPYC).", "r²SCAN+rVV10 relaxation in VASP, 6 runs (97 to 103 atoms): 747 to 3,334 s each on 16 vCPUs (AMD EPYC).", "r²SCAN response to a field in VASP, 3 runs (97 to 103 atoms): 3,437 to 6,489 s each on 16 vCPUs (AMD EPYC, Intel Xeon).", "r²SCAN+rVV10 elastic constants in VASP, 6 runs (97 to 103 atoms): 1,403 to 2,009 s each on 16 vCPUs (AMD EPYC, Intel Xeon).", "HSE06 levels in VASP, 4 runs (97 to 103 atoms): 189 to 329 s each on 16 vCPUs (AMD EPYC, Intel Xeon).", "r²SCAN optical spectrum in VASP, 4 runs (97 to 103 atoms): 540 to 1,028 s each on 16 vCPUs (AMD EPYC, Intel Xeon).", "r²SCAN+rVV10 force constants in VASP (103 atoms): 908 s on 16 vCPUs (AMD EPYC).", "r²SCAN response to a field in VASP, with no result: 145 s on 16 vCPUs (AMD EPYC)."]}